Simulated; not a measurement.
{"formula": "NaZn(OH)3·3H2O", "space_group": "P-1", "property": "refractive index and optical absorption", "method": {"name": "r²SCAN+rVV10 by independent particles, moved to HSE06's gap, without excitons, local fields, phonons or spin–orbit coupling", "program": "dft", "known_error": "In our tests on 54 crystals with direct gaps over 1.2 eV, it missed the refractive index measured below the gap by 3% on average, while Abbe numbers were about a quarter too high, and absorption near the edge was often only half the measured."}, "notes": ["Local fields would lower the index and the absorption most for light polarised perpendicular to its chains.", "The remaining notes are on the crystal's structure and ground state.", "The gap in r²SCAN+rVV10 is typically 20 to 30% too narrow, by our tests."], "structure": {"cell": {"a": 3.275, "b": 7.987, "c": 10.996, "alpha": 94.8, "beta": 97.84, "gamma": 94.31}, "sites": [["Na", "2i", 0.1912, 0.2143, 0.2737], ["Zn", "2i", 0.2321, 0.4131, 0.8268], ["O", "2i", 0.1507, 0.3361, 0.649], ["O", "2i", 0.2455, 0.9774, 0.3772], ["O", "2i", 0.2346, 0.6625, 0.5934], ["O", "2i", 0.2344, 0.4533, 0.1501], ["O", "2i", 0.2222, 0.2295, 0.9336], ["O", "2i", 0.3872, 0.8995, 0.8626], ["H", "2i", 0.0651, 0.8121, 0.071], ["H", "2i", 0.1119, 0.8611, 0.3652], ["H", "2i", 0.0979, 0.6699, 0.5093], ["H", "2i", 0.1961, 0.5423, 0.607], ["H", "2i", 0.1995, 0.3813, 0.0722], ["H", "2i", 0.3409, 0.0181, 0.8821], ["H", "2i", 0.5317, 0.9711, 0.4111], ["H", "2i", 0.42, 0.3134, 0.6285], ["H", "2i", 0.5242, 0.8585, 0.9382]], "relaxed_in": "r²SCAN+rVV10", "starting_structure": "a calculated one from the Materials Project"}, "values": {"refractive_index_at_long_wavelengths": 1.51, "electronic_permittivity": 2.27, "refractive_index_at_589_nm": 1.52, "refractive_index_at_589_nm_by_polarisation": {"at 32° from a": 1.5, "at 54° from b": 1.52, "at 36° from b": 1.53}, "birefringence_at_long_wavelengths": 0.028, "birefringence_at_589_nm": 0.029, "abbe_number": 64, "onset_of_direct_absorption_at_1_per_μm_eV": 5.73, "onset_above_band_gap_eV": 0.11, "onset_of_direct_absorption_at_10_per_μm_eV": 6.5, "direct_absorption_at_589_nm_per_μm": 0, "efficiency_of_an_ideal_solar_cell_0.5_μm_thick_by_direct_absorption_percent": 0.0}, "ground_state": {"method": "r²SCAN+rVV10", "program": "dft", "energy_above_hull_meV_per_atom": 8, "magnetic_order": "none"}, "notes_on_the_results": {"notes": ["Every transition is moved up by 1.48 eV, which makes the least direct gap 5.64 eV, as in HSE06. That is also its band gap, to within 0.02 eV.", "The transition across r²SCAN+rVV10's least direct gap, at Γ, is forbidden or nearly so: its Kane energy 2|p|²/m is under 0.01 eV. The first transition at that point whose mean Kane energy is 1 eV or more lies 0.03 eV higher.", "Some polarisation reaches 1 per μm at 5.68 eV, and at 6.06 eV all of them do, a spread of 0.38 eV. The first polarisation lies at 33° from b and the last at 15° from c, 90° apart.", "The onsets share the error of HSE06's gap. In our tests on crystals other than halides to which it gave 4 to 6 eV, HSE06 missed 14 measured band gaps by 0.4 eV on average, nearly always too narrow, and 28 edges of absorption by as much, either way."]}, "run_times": {"this_property": ["HSE06 single point with band energies (34 atoms, 24 k-points, bands at 4 k-points): 31 s on 16 vCPUs (AMD EPYC).", "r²SCAN+rVV10 single point with independent-particle optics, 2 runs (34 atoms, 64 k-points): 17 s (1 k-point for the optics, 49 empty bands) and 2.9 min (75 empty bands) on 16 vCPUs (AMD EPYC).", "Together these used 59 vCPU-minutes."]}}